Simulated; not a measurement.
{"material": "amorphous SiO₂/largely crystalline HfO₂ with an oxide layer of 75% Ta and 25% Nb", "family": "dipole layers between amorphous silica and largely crystalline hafnia", "design": {"dopant": "Ta", "codopant": "Nb", "share": 25}, "added_cations_1e14_per_cm2": {"Nb": 1.81, "Ta": 5.44}, "method": "Learned potentials made this structure. NEP89 quenched the two films, and PET-MAD relaxed them, and then, with every mass set to 25 u, melted the middle of the stack at 5000 K, held it at 3200 K for 4.5 ps, cooled it to 1400 K in 9 ps and then to 100 K, and relaxed it. r²SCAN at 500 eV (PAW, Γ point, dipole correction) then relaxed it for up to 12 steps, towards 0.12 eV/Å. Atoms tagged 0 stayed where the potentials put them, and those tagged 2 moved as one body. The undoped stacks' and crystalline oxides' values were calculated beforehand in the DFT code, with the same PAW files. A threshold shift is the vacuum step of a blank, which is the same stack with a layer of HfO₂, less this stack's.", "check_against_measurements": "This method missed its check: for six elements, differences between mean shifts were 0.32 V off, where 0.25 was allowed and predicting no change gives 0.44. That supports a large change's direction, and not its size. The other quantities are unchecked. No measured shift was compared for Nb.", "limits": "There is no silicon channel, gate metal or fixed charge, and the layer was put at the interface by hand. The potentials have no explicit long-range electrostatics. PET-MAD's energies favour large dipoles more than r²SCAN's do, so it probably exaggerates differences between layers. The slab's free faces can set its gap. The melt's height is fixed by an assumed volume for each oxide, which the added thickness mostly repeats.", "note": "This is one small glass. Its step scatters from glass to glass by 0.6 to 1.2 V, depending on the layer, so only the mean of many is a prediction. A state's shares are as the DFT code divides it among the atoms, and another division would give other shares.", "zero_of_the_shifts": "The blank only adds HfO₂ to HfO₂, which should shift nothing, yet its vacuum step lies 0.26 ± 0.05 V from that of the stack with no layer, for an unknown cause. So the zero of these shifts is unsure by about that much, and those from the blank were mostly more negative than the measured ones. This layer's mean shift is negative from the blank and positive from the stack with no layer, so the calculation doesn't show which way it moves a threshold.", "threshold_shift_of_all_cells_V": {"mean": -0.196, "standard_error": 0.076, "cells": 127, "mean_from_the_stack_with_no_layer": 0.067}, "r2SCAN": {"vacuum_step_hafnia_less_silica_eV": -1.717, "slab_gap_eV": 3.007, "highest_filled_state_shares": {"Si": 0.0, "O": 0.94, "Hf": 0.01, "Nb": 0.01, "Ta": 0.03}, "lowest_empty_state_shares": {"Si": 0.0, "O": 0.34, "Hf": 0.07, "Nb": 0.58, "Ta": 0.01}, "threshold_shift_V": 1.096, "largest_force_left_eV_per_angstrom": 0.092, "dopants": {"Nb": {"effective_coordination_number": 5.71, "oxygen_bond_angstrom": 1.976, "share_of_its_oxygens_on_Si": 0.33, "share_of_its_oxygens_on_Hf": 0.58}, "Ta": {"effective_coordination_number": 4.69, "oxygen_bond_angstrom": 1.912, "share_of_its_oxygens_on_Si": 0.36, "share_of_its_oxygens_on_Hf": 0.44}}, "Si_O_Si_bridges": 41, "oxygens_on_one_Si": 14, "O_O_bonds": 0}, "structure_from_the_learned_potentials": {"cell_angstrom": [10.5, 10.5, 30.0], "elements": "Si O O Si Si O O O O Si O O O Si O Si O Si O O O O Si O Si Si Si Si O O Si O O O Si Si Si Si O O O O Si O O O Si O O O O O O O O Si O O O O O O O O O Si O Si O Si O Si O O O Hf O O Hf O Hf Hf Hf O O Hf Hf O Hf O O O Hf O Hf O O O O O Hf Hf O O Hf O Hf O O O O O O Hf Hf O O Hf O O O O O Hf O Hf O O O Hf O Hf O O O Hf Hf O O Hf O O O O O O O O O Nb O Nb O Ta O O O Ta O O O O O Ta O O O Ta Ta O O Ta", "tags": "0111101011101010110111000111001100110100100001010011111111011110001000012122112121212112222112111121222122111121111221221211222222122112121121211111111111111111111111111111", "positions_angstrom": [[6.169, 8.598, 8.575], [0.756, 0.192, 11.337], [9.769, 3.096, 9.985], [9.907, 10.052, 10.789], [7.454, 3.848, 16.541], [3.147, 6.063, 6.816], [3.017, 5.511, 11.359], [7.966, 6.501, 6.072], [5.447, 7.995, 9.855], [8.096, 8.208, 12.134], [8.898, 1.956, 13.772], [3.481, 0.656, 8.235], [0.308, 5.792, 19.11], [1.668, 5.991, 7.506], [6.521, 8.522, 12.221], [1.436, 3.488, 6.207], [4.199, 8.845, 15.255], [1.785, 0.489, 12.534], [7.749, 8.847, 8.766], [1.035, 1.159, 13.775], [5.001, 1.269, 10.251], [1.517, 7.574, 11.48], [9.06, 3.06, 6.552], [9.16, 4.525, 7.197], [2.323, 1.757, 8.423], [10.07, 4.017, 11.305], [4.368, 5.033, 12.156], [1.741, 6.224, 10.6], [2.502, 4.258, 5.194], [5.231, 5.897, 5.416], [8.889, 7.914, 9.414], [8.781, 4.633, 12.135], [0.892, 1.212, 8.945], [1.892, 6.64, 8.986], [5.379, 7.701, 11.427], [0.002, 2.389, 13.874], [6.396, 6.218, 6.56], [5.282, 9.826, 15.915], [6.425, 4.864, 7.497], [9.197, 1.808, 7.586], [8.531, 7.337, 13.397], [5.918, 7.503, 7.415], [6.14, 3.351, 6.92], [2.119, 2.193, 6.871], [5.834, 2.175, 7.989], [2.91, 2.736, 9.624], [3.899, 4.96, 5.843], [3.984, 8.278, 11.892], [10.445, 3.09, 5.612], [4.702, 3.563, 6.171], [2.672, 7.18, 13.911], [2.996, 1.402, 11.973], [0.478, 5.237, 10.749], [8.785, 9.122, 17.592], [5.516, 6.095, 11.698], [3.858, 2.247, 10.894], [4.561, 3.502, 11.65], [9.06, 0.643, 9.949], [7.493, 2.953, 6.037], [4.566, 5.05, 13.825], [8.335, 7.296, 10.804], [10.178, 8.826, 9.754], [0.342, 3.201, 12.493], [9.209, 6.753, 8.404], [0.376, 6.528, 6.585], [5.028, 0.92, 8.654], [8.956, 9.56, 11.996], [9.854, 1.72, 9.068], [5.696, 10.062, 8.154], [9.309, 6.097, 6.955], [1.32, 4.409, 7.566], [2.568, 8.096, 12.619], [7.319, 10.055, 22.989], [5.983, 6.786, 16.218], [2.065, 2.32, 24.754], [5.569, 3.691, 23.279], [6.182, 4.576, 17.316], [8.805, 1.105, 16.704], [3.821, 6.275, 24.382], [2.182, 1.986, 17.308], [2.069, 3.69, 23.281], [5.556, 9.804, 19.467], [9.068, 8.941, 23.282], [5.455, 0.75, 20.976], [5.572, 5.13, 24.805], [5.386, 4.372, 19.301], [0.319, 7.264, 20.695], [7.317, 7.529, 22.797], [0.321, 6.276, 24.382], [0.316, 7.528, 22.797], [9.069, 7.571, 24.755], [2.078, 8.609, 21.084], [2.104, 9.671, 19.262], [5.571, 10.38, 24.804], [2.0, 4.682, 19.577], [3.806, 0.532, 18.955], [7.171, 8.458, 19.257], [9.063, 6.07, 20.852], [2.066, 7.57, 24.757], [9.031, 9.869, 14.666], [2.068, 8.94, 23.283], [7.321, 6.276, 24.381], [3.814, 7.528, 22.798], [5.606, 8.57, 21.189], [0.319, 1.027, 24.379], [0.319, 10.054, 22.991], [0.313, 1.971, 20.661], [5.705, 6.018, 20.63], [2.006, 3.382, 21.146], [5.968, 9.21, 17.272], [0.315, 2.278, 22.795], [0.545, 10.492, 16.489], [3.474, 3.271, 19.126], [7.099, 1.954, 20.589], [7.348, 7.15, 20.744], [9.069, 10.379, 24.805], [3.812, 2.278, 22.796], [0.2, 1.92, 17.142], [0.321, 4.805, 22.992], [2.07, 10.379, 24.806], [3.737, 5.697, 19.162], [5.566, 2.321, 24.75], [2.032, 0.803, 20.764], [3.882, 7.148, 20.713], [2.072, 5.128, 24.806], [3.819, 1.027, 24.38], [9.066, 2.321, 24.751], [3.819, 4.804, 22.992], [5.567, 7.571, 24.753], [9.069, 3.692, 23.279], [6.9, 2.49, 15.846], [7.32, 1.028, 24.378], [3.818, 10.054, 22.992], [8.996, 1.038, 20.913], [3.908, 8.546, 19.338], [5.568, 8.942, 23.281], [3.756, 1.89, 20.69], [7.314, 2.28, 22.794], [5.362, 3.34, 21.126], [9.052, 9.926, 19.502], [9.07, 5.13, 24.805], [9.046, 8.661, 21.136], [7.32, 4.807, 22.989], [0.306, 8.627, 19.25], [2.041, 6.104, 20.992], [2.21, 9.574, 13.145], [4.199, 3.564, 16.261], [6.431, 10.322, 14.887], [8.663, 7.296, 16.051], [9.184, 4.609, 19.367], [2.415, 8.766, 17.392], [7.937, 0.993, 15.122], [0.354, 3.278, 18.95], [7.39, 7.576, 17.331], [0.18, 2.874, 15.401], [4.507, 0.682, 16.312], [7.404, 3.846, 19.725], [4.906, 5.249, 15.701], [7.292, 0.464, 19.223], [7.51, 4.784, 15.168], [0.164, 0.659, 19.004], [3.367, 6.116, 16.313], [5.598, 2.362, 18.65], [8.748, 5.524, 13.845], [0.788, 7.872, 15.494], [10.361, 5.351, 14.398], [8.79, 3.803, 17.475], [9.96, 9.074, 16.024], [2.672, 7.822, 15.803], [7.887, 6.217, 18.614], [9.475, 3.602, 21.017], [4.029, 2.061, 17.449]]}, "structure_after_r2SCAN": {"cell_angstrom": [10.5, 10.5, 30.0], "elements": "Si O O Si Si O O O O Si O O O Si O Si O Si O O O O Si O Si Si Si Si O O Si O O O Si Si Si Si O O O O Si O O O Si O O O O O O O O Si O O O O O O O O O Si O Si O Si O Si O O O Hf O O Hf O Hf Hf Hf O O Hf Hf O Hf O O O Hf O Hf O O O O O Hf Hf O O Hf O Hf O O O O O O Hf Hf O O Hf O O O O O Hf O Hf O O O Hf O Hf O O O Hf Hf O O Hf O O O O O O O O O Nb O Nb O Ta O O O Ta O O O O O Ta O O O Ta Ta O O Ta", "tags": "0111101011101010110111000111001100110100100001010011111111011110001000012122112121212112222112111121222122111121111221221211222222122112121121211111111111111111111111111111", "positions_angstrom": [[6.169, 8.598, 8.575], [0.788, 0.095, 11.276], [9.72, 3.102, 9.974], [9.914, 10.017, 10.729], [7.155, 3.575, 16.316], [3.147, 6.063, 6.816], [2.98, 5.436, 11.278], [7.966, 6.501, 6.072], [5.523, 8.02, 9.921], [8.227, 8.086, 12.132], [8.758, 1.721, 13.601], [3.481, 0.656, 8.235], [-0.011, 5.352, 18.933], [1.668, 5.991, 7.506], [6.634, 8.221, 12.373], [1.436, 3.488, 6.207], [3.989, 8.48, 15.123], [1.77, 0.403, 12.5], [7.749, 8.847, 8.766], [0.939, 1.034, 13.706], [4.997, 1.214, 10.256], [1.564, 7.592, 11.361], [9.06, 3.06, 6.552], [9.16, 4.525, 7.197], [2.323, 1.757, 8.423], [9.992, 4.008, 11.32], [4.309, 4.944, 12.068], [1.704, 6.187, 10.567], [2.502, 4.258, 5.194], [5.231, 5.897, 5.416], [8.885, 7.911, 9.395], [8.745, 4.634, 12.196], [0.892, 1.212, 8.945], [1.892, 6.64, 8.986], [5.46, 7.576, 11.464], [-0.165, 2.212, 13.772], [6.396, 6.218, 6.56], [5.034, 9.538, 15.707], [6.425, 4.864, 7.497], [9.197, 1.808, 7.586], [8.97, 7.263, 13.276], [5.918, 7.503, 7.415], [6.14, 3.351, 6.92], [2.119, 2.193, 6.871], [5.834, 2.175, 7.989], [2.914, 2.716, 9.628], [3.899, 4.96, 5.843], [4.077, 8.14, 12.0], [10.445, 3.09, 5.612], [4.702, 3.563, 6.171], [2.444, 6.988, 13.751], [2.975, 1.339, 11.968], [0.434, 5.224, 10.783], [8.515, 8.741, 17.358], [5.502, 5.952, 11.638], [3.839, 2.174, 10.887], [4.557, 3.417, 11.621], [9.068, 0.634, 9.935], [7.493, 2.953, 6.037], [4.364, 4.915, 13.739], [8.362, 7.23, 10.757], [10.189, 8.809, 9.687], [0.239, 3.104, 12.464], [9.209, 6.753, 8.404], [0.376, 6.528, 6.585], [5.028, 0.92, 8.654], [8.93, 9.514, 11.896], [9.854, 1.72, 9.068], [5.696, 10.062, 8.154], [9.309, 6.097, 6.955], [1.32, 4.409, 7.566], [2.577, 8.027, 12.548], [6.982, 9.537, 22.786], [5.656, 6.462, 16.133], [1.729, 1.801, 24.552], [5.233, 3.173, 23.077], [5.859, 4.232, 17.125], [8.462, 0.826, 16.471], [3.484, 5.756, 24.179], [1.847, 1.585, 17.2], [1.732, 3.171, 23.079], [5.242, 9.406, 19.255], [8.732, 8.423, 23.079], [5.163, 0.324, 20.765], [5.235, 4.611, 24.603], [5.059, 3.944, 19.104], [-0.009, 6.804, 20.485], [6.981, 7.011, 22.595], [-0.016, 5.758, 24.179], [-0.02, 7.01, 22.595], [8.732, 7.052, 24.552], [1.76, 8.131, 20.887], [1.78, 9.268, 19.075], [5.234, 9.861, 24.602], [1.674, 4.242, 19.396], [3.514, 0.13, 18.761], [6.868, 8.066, 19.044], [8.714, 5.588, 20.646], [1.729, 7.051, 24.554], [8.679, 9.62, 14.439], [1.732, 8.422, 23.081], [6.984, 5.758, 24.178], [3.477, 7.01, 22.596], [5.289, 8.118, 20.974], [-0.018, 0.508, 24.177], [-0.018, 9.535, 22.789], [-0.02, 1.501, 20.471], [5.39, 5.586, 20.398], [1.66, 2.914, 20.951], [5.725, 8.923, 17.07], [-0.022, 1.759, 22.593], [0.198, 10.166, 16.245], [3.169, 2.846, 18.972], [6.816, 1.535, 20.4], [7.026, 6.717, 20.52], [8.732, 9.861, 24.603], [3.476, 1.759, 22.593], [-0.122, 1.549, 16.97], [-0.016, 4.287, 22.79], [1.733, 9.86, 24.603], [3.397, 5.274, 18.959], [5.23, 1.802, 24.548], [1.716, 0.346, 20.565], [3.553, 6.717, 20.492], [1.735, 4.61, 24.604], [3.483, 0.508, 24.177], [8.73, 1.802, 24.548], [3.483, 4.286, 22.789], [5.23, 7.052, 24.551], [8.733, 3.173, 23.077], [6.584, 2.256, 15.569], [6.983, 0.509, 24.176], [3.482, 9.535, 22.789], [8.694, 0.522, 20.751], [3.591, 8.134, 19.136], [5.232, 8.423, 23.078], [3.446, 1.44, 20.494], [6.978, 1.762, 22.592], [5.045, 2.887, 20.931], [8.736, 9.484, 19.31], [8.734, 4.611, 24.603], [8.715, 8.168, 20.928], [6.983, 4.288, 22.787], [-0.004, 8.192, 19.065], [1.718, 5.641, 20.808], [2.252, 9.501, 13.109], [3.805, 3.265, 16.134], [6.14, 10.088, 14.673], [8.317, 6.962, 15.731], [8.849, 4.162, 19.176], [2.108, 8.546, 17.189], [7.653, 0.778, 14.861], [-0.017, 2.851, 18.797], [7.099, 7.237, 17.129], [-0.071, 2.621, 15.33], [4.184, 0.357, 16.08], [7.059, 3.443, 19.522], [4.545, 4.951, 15.613], [6.998, 0.068, 19.028], [7.346, 4.56, 15.032], [-0.165, 0.223, 18.804], [3.009, 5.84, 16.195], [5.289, 1.963, 18.408], [8.711, 5.49, 13.955], [0.505, 7.593, 15.308], [10.253, 5.072, 14.559], [8.449, 3.457, 17.309], [9.622, 8.764, 15.749], [2.386, 7.55, 15.63], [7.618, 5.856, 18.37], [9.063, 3.07, 20.833], [3.699, 1.691, 17.253]]}, "run_times": ["melt and quench of 2 cells with the learned potential PET-MAD, 64 runs (172 atoms): 3,466 to 6,627 s each on 4 vCPUs (AMD EPYC, Intel Xeon).", "r²SCAN relaxation, 128 runs (172 atoms): 137 to 808 s each on 16 vCPUs (AMD EPYC, Intel Xeon).", "HSE06 single point, 4 runs (172 atoms): 474 to 618 s each on 16 vCPUs (AMD EPYC)."]}